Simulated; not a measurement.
{"material": "amorphous Nb₆₅Ti₃₅ oxide", "family": "optical oxide films and glasses", "design": {"base": "Ti", "second": "Nb", "second_percent": 65, "third": null, "third_percent": 0, "fourth": null, "fourth_percent": 0}, "nominal_atomic_percent": {"Nb": 19.55, "O": 69.92, "Ti": 10.53}, "method": "One cell of this glass, which learned potentials quenched from the melt and DFT then relaxed. One cell's values scatter about the glass's. Springs kept the hot anions from pairing. So fast a quench leaves more disorder than a real glass has, and the composition may really crystallise or unmix. VASP then calculated the cells in r²SCAN+rVV10 at one k-point, without spin. A cell counts as relaxed if no force is over 0.15 eV/Å. A learned potential proposes how the ions follow a strain or a field, and directions in which it slides are pinned. That can leave one cell's modulus a fifth too high. The moduli are Voigt's averages, an upper bound. Neighbours are counted within 1.32 times the cation's usual distance to its three nearest anions, and their means are over the cations. The mean bond length averages each kind of bond's median. The formation energy is from the elements' crystals and molecules, whose runs had their own cutoff and k-meshes, with no correction. The electrons' responses are plain r²SCAN's. The spectrum is of independent electrons on a finer mesh, with the empty bands raised by HSE06's shift. Tauc's line is fitted where α is 30,000 to 200,000 per cm, and no gap is given where it ends well below the cells' lowest transitions. The index is at 633 nm, from ε∞ in a finite field, with that spectrum's dispersion.", "check_against_measurements": {"summary": "Against measurements on dense films and bulk glasses of oxides and oxynitrides, this method's mean error, and its root-mean-square error in a change, were: density 1% low and 5% (45 cases); Young's modulus 18% low and 21% (29 cases); index 1% high and 3% (34 cases); dielectric constant κ 3% low and 37% (76 cases); Tauc gap 13% low and 23% (31 cases, and 1 with no value). Over amorphous materials of all sorts, they were 1% high and 2% for 50 bond lengths, and 1% high and 13% for 53 coordination numbers. No formation energy or thermal conductivity was compared.", "properties": {"density": {"bar": "met", "least_change_taken_as_resolved": "12%"}, "Young's modulus": {"bar": "missed, with an error in a change of 21% (23% among films), against a bar of 11% and 64% for predicting no change", "least_change_taken_as_resolved": "26%"}, "refractive index": {"bar": "missed, with an error in a change of 4.1% among films, against a bar of 3.5% and 19% for predicting no change", "least_change_taken_as_resolved": "7%"}, "dielectric constant κ": {"bar": "missed, with an error in a change of 37% (45% among films), against a bar of 15% and 90% for predicting no change", "least_change_taken_as_resolved": "57%"}, "Tauc gap": {"bar": "missed, with an error in a change of 23%, against a bar of 9% and 39% for predicting no change", "least_change_taken_as_resolved": "26%"}, "mean bond length": {"bar": "missed, with an error in a change of 2.7% among films, against a bar of 2% and 22% for predicting no change", "least_change_taken_as_resolved": "4%"}, "mean coordination number": {"bar": "missed, with an error in a change of 13% (15% among films), against a bar of 10% and 69% for predicting no change", "least_change_taken_as_resolved": "17%"}}}, "atoms_in_the_cell": {"Nb": 20, "O": 70, "Ti": 10}, "density_g_per_cm3": 4.178, "youngs_modulus_gpa": 97.209, "mean_coordination": 5.7, "mean_bond_length_angstrom": 1.958, "formation_energy_ev_per_atom": -2.982, "bulk_modulus_gpa": 76.792, "shear_modulus_gpa": 37.707, "failures": [], "structure_from_the_learned_potential": {"cubic_cell_side_angstrom": 11.143, "positions_angstrom": {"Nb": [[2.192, 5.069, 0.908], [7.558, 10.139, 2.535], [7.926, 0.05, 10.058], [1.031, 7.214, 10.213], [7.147, 3.786, 10.615], [10.944, 4.982, 6.173], [4.542, 6.371, 9.561], [2.104, 0.038, 0.814], [3.68, 3.336, 3.801], [6.61, 7.385, 1.396], [6.681, 4.388, 2.732], [3.778, 9.747, 7.406], [7.547, 5.571, 7.733], [4.867, 4.698, 6.253], [9.286, 2.297, 8.0], [5.149, 9.572, 10.361], [6.632, 8.365, 5.63], [0.442, 10.498, 8.71], [10.275, 5.659, 3.166], [4.801, 11.123, 4.093]], "O": [[9.075, 5.486, 6.813], [9.51, 9.926, 2.746], [10.339, 6.563, 4.874], [4.039, 10.708, 5.793], [4.064, 5.508, 7.816], [2.838, 8.282, 6.774], [8.306, 0.994, 3.245], [5.21, 7.903, 4.541], [1.12, 0.39, 10.516], [8.485, 2.092, 10.663], [6.325, 9.353, 1.142], [1.624, 4.805, 6.468], [2.597, 7.565, 3.477], [10.616, 7.379, 2.379], [6.406, 4.022, 6.989], [7.58, 3.563, 4.152], [6.23, 6.208, 2.924], [7.616, 8.245, 2.835], [3.758, 1.465, 3.597], [5.214, 4.681, 4.288], [3.762, 5.365, 10.902], [3.559, 9.691, 0.336], [7.815, 0.969, 8.482], [6.16, 5.34, 9.383], [4.551, 7.52, 1.93], [8.814, 1.921, 6.266], [1.996, 7.23, 0.75], [3.556, 6.116, 5.478], [6.624, 10.086, 4.299], [5.645, 2.859, 10.568], [3.674, 1.161, 0.727], [7.951, 7.198, 8.582], [2.051, 10.698, 7.83], [6.045, 1.394, 5.023], [7.073, 9.476, 9.692], [6.402, 6.473, 6.402], [0.952, 5.271, 10.68], [10.56, 3.602, 7.471], [1.259, 1.011, 2.174], [8.229, 3.913, 8.901], [5.528, 7.558, 10.803], [8.57, 8.423, 5.818], [3.838, 3.227, 5.745], [8.402, 11.133, 0.907], [1.315, 9.601, 1.781], [8.175, 7.549, 0.29], [0.584, 4.881, 2.183], [1.111, 9.08, 9.833], [10.344, 7.271, 9.882], [1.831, 3.171, 3.841], [9.494, 10.016, 9.831], [4.46, 10.669, 8.984], [5.954, 0.448, 2.338], [10.246, 2.599, 1.865], [5.812, 9.261, 6.94], [0.125, 9.092, 4.713], [0.43, 6.887, 6.928], [8.649, 5.204, 2.542], [10.604, 4.166, 4.522], [6.783, 5.218, 0.748], [2.341, 6.701, 8.945], [10.579, 1.058, 8.497], [4.39, 8.277, 8.916], [3.787, 9.996, 3.022], [5.128, 3.181, 2.296], [3.304, 5.073, 2.671], [7.358, 2.943, 1.422], [2.077, 3.208, 0.993], [10.729, 9.444, 7.447], [6.068, 0.318, 10.829]], "Ti": [[8.733, 8.214, 9.877], [8.767, 1.74, 1.484], [4.169, 6.578, 3.707], [7.685, 1.863, 4.766], [3.038, 8.519, 2.034], [5.352, 1.576, 0.995], [11.019, 9.055, 2.906], [0.868, 2.803, 2.329], [10.408, 8.229, 6.017], [2.336, 6.483, 6.996]]}}, "structure_relaxed_by_dft": {"cubic_cell_side_angstrom": 11.117, "positions_angstrom": {"Nb": [[2.202, 5.057, 0.92], [7.519, 10.124, 2.509], [7.898, 0.071, 10.03], [1.017, 7.179, 10.195], [7.136, 3.814, 10.58], [10.934, 4.973, 6.153], [4.534, 6.366, 9.532], [2.084, 0.033, 0.815], [3.668, 3.314, 3.784], [6.591, 7.337, 1.413], [6.662, 4.37, 2.751], [3.777, 9.736, 7.381], [7.533, 5.578, 7.696], [4.863, 4.622, 6.252], [9.269, 2.312, 7.989], [5.145, 9.544, 10.341], [6.62, 8.343, 5.573], [0.428, 10.469, 8.708], [10.247, 5.636, 3.151], [4.783, 11.099, 4.078]], "O": [[9.077, 5.517, 6.791], [9.458, 9.882, 2.698], [10.392, 6.548, 4.849], [4.022, 10.722, 5.779], [4.074, 5.491, 7.793], [2.858, 8.254, 6.729], [8.29, 0.99, 3.222], [5.156, 7.913, 4.526], [1.096, 0.395, 10.491], [8.497, 2.113, 10.63], [6.316, 9.339, 1.135], [1.633, 4.778, 6.465], [2.564, 7.533, 3.476], [10.596, 7.364, 2.368], [6.425, 3.981, 6.959], [7.604, 3.554, 4.15], [6.174, 6.179, 2.965], [7.54, 8.21, 2.877], [3.728, 1.447, 3.547], [5.218, 4.604, 4.297], [3.777, 5.367, 10.888], [3.547, 9.655, 0.331], [7.765, 1.016, 8.468], [6.158, 5.317, 9.354], [4.545, 7.498, 1.917], [8.807, 1.91, 6.255], [1.975, 7.192, 0.765], [3.556, 6.052, 5.461], [6.602, 10.092, 4.289], [5.648, 2.865, 10.517], [3.653, 1.146, 0.721], [7.918, 7.191, 8.577], [2.036, 10.646, 7.815], [6.019, 1.428, 4.962], [7.057, 9.458, 9.665], [6.392, 6.447, 6.359], [0.998, 5.217, 10.631], [10.536, 3.608, 7.464], [1.223, 1.0, 2.176], [8.229, 3.937, 8.882], [5.524, 7.538, 10.778], [8.561, 8.382, 5.783], [3.816, 3.171, 5.736], [8.353, 0.016, 0.888], [1.311, 9.565, 1.774], [8.167, 7.566, 0.32], [0.597, 4.886, 2.17], [1.093, 9.04, 9.835], [10.305, 7.217, 9.881], [1.812, 3.172, 3.882], [9.475, 10.003, 9.81], [4.454, 10.655, 8.948], [5.936, 0.457, 2.313], [10.209, 2.657, 1.874], [5.813, 9.24, 6.891], [0.114, 9.092, 4.703], [0.446, 6.865, 6.938], [8.597, 5.218, 2.536], [10.556, 4.147, 4.496], [6.742, 5.247, 0.766], [2.364, 6.694, 8.933], [10.542, 1.042, 8.477], [4.403, 8.269, 8.873], [3.78, 9.954, 3.007], [5.114, 3.174, 2.265], [3.313, 5.055, 2.684], [7.342, 2.96, 1.402], [2.123, 3.192, 1.079], [10.69, 9.395, 7.447], [6.037, 0.324, 10.776]], "Ti": [[8.716, 8.203, 9.867], [8.752, 1.767, 1.474], [4.146, 6.563, 3.72], [7.685, 1.853, 4.755], [3.027, 8.485, 2.031], [5.332, 1.587, 0.976], [10.984, 9.033, 2.899], [0.864, 2.795, 2.37], [10.386, 8.207, 6.007], [2.346, 6.469, 6.986]]}}, "run_times": ["melt and quench on the learned potential PET-MAD-S 1.6 (with VASP's single points, to correct its pressure), 5 runs (100 to 103 atoms): 4,369 to 9,290 s each on 4 vCPUs (AMD EPYC, Intel Xeon).", "r²SCAN+rVV10 relaxation in VASP, 6 runs (100 to 103 atoms): 605 to 2,819 s each on 16 vCPUs (AMD EPYC, Intel Xeon).", "r²SCAN response to a field in VASP, 4 runs (100 to 103 atoms): 2,321 to 4,018 s each on 16 vCPUs (AMD EPYC, Intel Xeon).", "r²SCAN response to a field in VASP (again, by damped steps, as the Born charges had missed their sum rule), 2 runs (103 atoms): 5,253 to 7,002 s each on 16 vCPUs (AMD EPYC).", "r²SCAN+rVV10 force constants in VASP, 4 runs (100 to 103 atoms): 694 to 1,014 s each on 16 vCPUs (AMD EPYC, Intel Xeon).", "r²SCAN+rVV10 elastic constants in VASP, 6 runs (100 to 103 atoms): 1,095 to 3,212 s each on 16 vCPUs (AMD EPYC, Intel Xeon).", "HSE06 levels in VASP, 4 runs (100 to 103 atoms): 288 to 528 s each on 16 vCPUs (AMD EPYC, Intel Xeon).", "r²SCAN optical spectrum in VASP, 4 runs (100 to 103 atoms): 753 to 1,361 s each on 16 vCPUs (AMD EPYC, Intel Xeon).", "melt and quench on the learned potential PET-MAD-S 1.6 (103 atoms): 4,792 s on 4 vCPUs (Intel Xeon).", "r²SCAN response to a field in VASP (again, by damped steps, as the Born charges had missed their sum rule), with no result: 7,841 s on 16 vCPUs (AMD EPYC)."]}